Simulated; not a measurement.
{"formula": "(C10H10N2)(C4O4)", "space_group": "P-1", "property": "spin–orbit splittings at the band edges", "method": {"name": "r²SCAN with spin–orbit coupling", "program": "dft", "known_error": "In our tests on 11 semiconductors with no atom heavier than tellurium, r²SCAN's split-off energies were typically 5% under the measured ones (in Carrier and Wei, arXiv:cond-mat/0403409), while its gaps are usually too narrow, and its spin splittings have had only one test against measurement (Sakano et al., arXiv:1205.3005)."}, "notes": ["The bands, and so the gap, were made self-consistent with spin–orbit coupling, with no atom moved.", "The crystal has an inversion, which with time reversal keeps every level twofold, so no band's spins are split.", "Coordinates of k are in the reciprocal axes of the conventional cell.", "The remaining notes are on the crystal's structure and ground state.", "In a crystal of molecules, the gap in r²SCAN+rVV10 was typically 35 to 45% narrower than by G₀W₀ in our tests."], "structure": {"cell": {"a": 3.7, "b": 8.577, "c": 9.749, "alpha": 113.36, "beta": 98.19, "gamma": 99.13}, "sites": [["C", "2i", 0.0225, 0.4294, 0.459], ["C", "2i", 0.0815, 0.2585, 0.3626], ["C", "2i", 0.3089, 0.7506, 0.2924], ["C", "2i", 0.3407, 0.8653, 0.1119], ["C", "2i", 0.3955, 0.5996, 0.1969], ["C", "2i", 0.428, 0.7178, 0.0117], ["C", "2i", 0.4566, 0.5806, 0.0532], ["H", "2i", 0.201, 0.9938, 0.3221], ["H", "2i", 0.2482, 0.7721, 0.4031], ["H", "2i", 0.3064, 0.9757, 0.0879], ["H", "2i", 0.4028, 0.4975, 0.2354], ["H", "2i", 0.47, 0.7125, 0.9026], ["O", "2i", 0.0697, 0.1504, 0.4218], ["O", "2i", 0.1389, 0.2323, 0.2333], ["N", "2i", 0.2845, 0.8785, 0.2483]], "relaxed_in": "r²SCAN+rVV10", "starting_structure": "a measured one from the Crystallography Open Database"}, "values": {"r²SCAN_gap_without_the_coupling_eV": 2.14, "r²SCAN_gap_with_the_coupling_eV": 2.14, "valence_top_at": "zone-boundary point k = (0, 0.5, −0.5)", "conduction_bottom_at": "near k = (0, 0.15, 0.19)", "valence_spin_splitting_meV": 0, "valence_spin_splitting_coefficient_α_eV_Å": 0, "conduction_spin_splitting_meV": 0, "conduction_spin_splitting_coefficient_α_eV_Å": 0}, "ground_state": {"method": "r²SCAN+rVV10", "program": "dft", "energy_above_hull_meV_per_atom": 284, "magnetic_order": "none"}, "notes_on_the_results": {"notes": ["Without the coupling, neither edge is a threefold level that lies clear of the other bands, so no split-off energy is given.", "The remaining notes are on the crystal's structure and ground state.", "Its volume ends 6% smaller than in the measured structure from which it began. The calculation leaves out thermal and zero-point expansion."]}, "run_times": {"this_property": ["r²SCAN single point, 2 runs (30 atoms): 7 s (48 k-points) and 11 s (160 k-points) on 16 vCPUs (AMD EPYC).", "r²SCAN single point with band energies, 3 runs (30 atoms, 48 k-points): from 6 s (bands at 30 k-points) to 9 s (bands at 157 k-points) on 16 vCPUs (AMD EPYC), summing to 23 s.", "r²SCAN+SOC single point with band energies (30 atoms, 48 k-points, with a search for the band edges over many further k-points): 14 s on 16 vCPUs (AMD EPYC).", "Together these used 15 vCPU-minutes."]}}